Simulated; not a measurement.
{"formula": "Cu2CdGeSe4", "space_group": "Pmn2_1", "property": "point defect", "of": {"defect": "Se vacancy", "site": ["Se", "4b", 0.2336, 0.8463, 0.8627]}, "method": {"name": "HSE06 supercell at one k-point, with the atoms held where r²SCAN left them after a search in PBEsol, and corrected for its size", "program": "VASP 6.6.1, with our DFT code for the band gap and the permittivities, and pydefect 0.10.1 for the correction", "known_error": "Seven anion vacancies' levels were 0.5 eV from measured ones on average."}, "notes": ["VASP then ran HSE06 on one of the defect's structures and on the perfect cell, with the atoms held. Those are the states that were stable in r²SCAN or might become so, and the hybrid hasn't tested any other charge. The valence-band top is the perfect cell's highest level, moved by r²SCAN's step from its k-point to the true top, and the gap of 0.9 eV is HSE06's by our DFT code.", "The remaining notes are on the crystal's structure and ground state.", "r²SCAN puts Cu's and Ag's filled d levels too high, so such a compound's gap is typically 0.6 to 1.1 eV too narrow, and can close."], "caution": "Some of these results are doubtful; see the notes after them.", "structure": {"cell": {"a": 8.102, "b": 6.891, "c": 6.62}, "sites": [["Cu", "4b", 0.2486, 0.1723, 0], ["Cd", "2a", 0, 0.3446, 0.4961], ["Ge", "2a", 0, 0.6745, 0.995], ["Se", "2a", 0, 0.3389, 0.8984], ["Se", "2a", 0, 0.7048, 0.3575], ["Se", "4b", 0.2336, 0.8463, 0.8627]], "relaxed_in": "r²SCAN", "starting_structure": "a calculated one from the Open Quantum Materials Database"}, "values": {"host_band_gap_eV": 0.94, "stable_charges": [0], "further_charges_may_be_stable": true, "transition_levels": []}, "ground_state": {"method": "r²SCAN", "program": "our DFT code", "energy_above_hull_meV_per_atom": 6, "magnetic_order": "none"}, "notes_on_the_results": {"notes": ["Charges from +2 to 0 were calculated, in a supercell of 48 atoms whose images lie 9.6 Å apart. There, at one mean-value k-point, away from Γ, VASP relaxed eight defect structures with PBEsol, and then, with r²SCAN, the best at each charge that the defect held. A relaxation stops, often at its first step in the second functional, once it is predicted to gain under 4 meV more in the first or 8 meV in the second, and that gain is counted. One that runs out of steps may have up to 50 meV left. The size correction (after Kumagai and Oba) uses a static permittivity of 12.0 to 12.6 by axis, from our DFT code's perturbation theory with r²SCAN. That functional gives this crystal a direct gap of only 0.21 eV, so the permittivity is a rough one, from a coarse k-mesh that avoids the points of high symmetry. Of three sites it is on the one that is lowest at a charge of +2, by 0.02 and 0.24 eV in PBEsol. Its other charges were started only there, and on another site its levels may differ.", "The defect is neutral at every Fermi level, with no level found in the gap. No positive state was found to be stable in the gap. No negative state was found to be stable in the gap.", "Counting from the valence-band top, the study from r²SCAN's energies, in the same gap, has no level in the gap.", "At a charge of 0, its nearest Ge (at first 2.40 Å away) moves about 0.5 Å inwards, its 2 nearest Cu (at first 2.42 Å away) move about 0.6 Å outwards, and its nearest Cd (at first 2.68 Å away) moves about 0.55 Å outwards.", "No run was made at a negative charge, since the search stops where PBEsol shows no level of the defect's own for more electrons, so such a state isn't ruled out.", "Another form of this crystal is 3 meV per atom lower, so this one may be unstable to a distortion that this supercell can't hold."]}, "run_times": {"this_property": ["Our DFT code, r²SCAN single point (16 atoms, 36 k-points): 26 s on 4 vCPUs (AMD EPYC).", "Our DFT code, HSE06 single point, 2 runs (16 atoms, 54 k-points): 4.3 to 4.7 min each on 16 vCPUs (AMD EPYC).", "Our DFT code, HSE06 single point with band energies (16 atoms, 54 k-points, bands at 4 k-points): 7.3 min on 16 vCPUs (AMD EPYC).", "Our DFT code, r²SCAN single point with band energies (16 atoms, 54 k-points, bands at 4 k-points): 33 s on 4 vCPUs (AMD EPYC).", "Our DFT code, r²SCAN DFPT permittivity and Born charges with their ground state (16 atoms, 36 k-points): 11 min on 16 vCPUs (AMD EPYC).", "Our DFT code, r²SCAN DFPT Γ-point phonons with their ground state (16 atoms, 36 k-points): 98 min on 16 vCPUs (AMD EPYC).", "pydefect, finite-size charge corrections, 5 runs: 2 to 3 s each on 4 vCPUs, summing to 11 s.", "Its runs, timed or not, include those on the perfect crystal, and the semilocal search for the defect's structures."]}}